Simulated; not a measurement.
{"formula": "CuAuSb4", "space_group": "P2_1/c", "property": "optical response and colour of a metal", "method": {"name": "r²SCAN", "program": "dft", "known_error": "In our tests on 21 metals, its reflectance near 633 nm missed the measured one by 4 percentage points in the median, but by 19 to 28 in copper, TiN and AuAl₂, and in an earlier test by 38 in VN."}, "notes": ["The spectrum is that of independent particles, without local fields or spin–orbit coupling. The free electrons' damping isn't calculated, but taken as 0.1 eV. The transitions between bands are smeared by 0.1 eV, and their lifetimes, which would smooth peaks and dips, are left out.", "A reflectance is a flat surface's at normal incidence, and the colour is that of its mirror reflection in daylight. They and ε are means over polarisations. The film is free-standing and has that mean ε, and the sunlight is AM1.5G. The sphere is far smaller than the wavelength, and a value for a range is a mean over photon energy.", "The lowest plasmon is taken as the first energy at which ε₁ rises through zero with an ε₂ under 2, or under 5 if that zero is sharp. The strongest peak of energy loss can lie far higher. Over 8 eV ε₁ often grazes zero, so the plasmon can be many eV wide, and another zero could have counted. Its energy hasn't been tested against measurement."], "values": {"unscreened_plasma_energy_of_free_electrons_eV": 4.74, "least_unscreened_plasma_energy_over_polarisations_eV": 4.65, "polarisation_of_plasmon_and_onset": "none, as they are those of the mean ε", "lowest_plasmon_eV": 15.56, "interband_onset_eV": null, "reflectance_percent": {"450 nm": 68, "550 nm": 67, "633 nm": 68, "650 nm": 68}, "permittivity_at_633_nm": {"ε1": -11, "ε2": 33}, "interband_ε2": {"0.5 eV": 68, "0.75 eV": 43, "1 eV": 39, "1.25 eV": 46, "1.5 eV": 49, "2 eV": 32, "3 eV": 16, "5 eV": 5.2}, "plasmonic_quality_−ε1/ε2_at_633_nm": 0.33, "colour_CIELAB": {"L*": 86, "a*": 0, "b*": -1, "C*": 1}, "sunlight_absorbed_by_an_opaque_piece_percent": 32, "daylight_through_a_10_nm_film_percent": 13, "width_of_hyperbolic_range_eV": 0.0, "absorption_of_a_small_sphere_in_water_um2_per_um3": {"400 to 700 nm": 9.6, "700 to 1350 nm": 3.1}, "mean_interband_ε2_from_800_to_2500_nm": 46}, "structure": {"cell": {"a": 6.598, "b": 6.581, "c": 6.584, "beta": 89.87}, "sites": [["Cu", "2a", 0, 0, 0], ["Au", "2d", 0.5, 0, 0.5], ["Sb", "4e", 0.1166, 0.132, 0.6312], ["Sb", "4e", 0.3636, 0.6194, 0.6207]], "relaxed_in": "r²SCAN", "starting_structure": "a calculated one from the Alexandria database"}, "ground_state": {"method": "r²SCAN", "program": "dft", "energy_above_hull_meV_per_atom": 45, "magnetic_order": "none"}, "notes_on_the_results": {"notes": ["The free electrons' plasma energy is 4.74 eV (4.8 along b, 4.7 at 5° from a and 4.7 nearly perpendicular to the ab plane). The mean ε₁ first rises through zero at 0.95 eV, but with an ε₂ of 41 that is too damped to count as a plasmon. The lowest zero that is sharp, or has little loss, is the plasmon at 15.56 eV.", "Up to 8 eV, the mean ε₂ of the transitions between bands has a local peak of 49 at 1.4 eV. It is already over 1 at 0.3 eV, the lowest energy that is looked at, so no onset is given. A clear window, in which it stays under 1 just above the plasmon, is looked for only where the plasmon lies under 5 eV.", "At 633 nm, depending on the polarisation, the reflectance runs from 66 to 69%, a contrast of 4 points by the unrounded values.", "The absorption of a small sphere of it in water has no strong, clear peak between 0.5 and 5 eV, but rises to 100 μm² per μm³ by 5 eV. The sphere's plasmon needs ε₁ near −3.5 and a small ε₂.", "From 1.36 eV to 1.56 eV, ε₁ is negative for one polarisation and positive for another, and that is the widest of several such stretches. But to count as hyperbolic it has to be larger in size than ε₂ in both, and no such range is 0.05 eV wide. Within that stretch it comes nearest at 1.45 eV, where ε is −4.8 + 46i at 37° from a and 5.3 + 52i at 38° from c."]}, "run_times": {"this_property": ["r²SCAN single point with independent-particle optics (12 atoms, 200 k-points, 100-point k-mesh for the optics, 180 bands, k·p interpolation between the k-points): 46 s on 16 vCPUs (AMD EPYC)."]}}